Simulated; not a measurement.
{"formula": "La3SbO3", "space_group": "C2/m", "property": "point defect", "of": {"defect": "interstitial Sb"}, "method": {"name": "r²SCAN supercell at one k-point, searched from several starting structures in PBEsol, corrected for its size, and set against HSE06's band edges", "program": "VASP 6.6.1, with our DFT code for the band edges and the permittivity, and pydefect 0.10.1 for the correction"}, "notes": ["Charges from −1 to −3 were calculated, in a supercell of 70 atoms whose images lie 12.4 Å apart. There, at one mean-value k-point, away from Γ, VASP relaxed twelve defect structures with PBEsol, and then, with r²SCAN, the best at each charge that the defect held. A relaxation stops, often at its first step in the second functional, once it is predicted to gain under 4 meV more in the first or 8 meV in the second, and that gain is counted. One that runs out of steps may have up to 50 meV left. The size correction (after Kumagai and Oba) uses a static permittivity of 23 to 31 by axis.", "O₂ is taken as no richer than at 1000 K and 1 bar, and all else is at 0 K."], "caution": "Some of these results are doubtful; see the notes after them.", "structure": {"cell": {"a": 13.893, "b": 4.123, "c": 12.379, "beta": 118.66}, "sites": [["La", "4i", 0.1192, 0, 0.4442], ["La", "4i", 0.1279, 0, 0.8989], ["La", "4i", 0.3462, 0, 0.7933], ["Sb", "4i", 0.377, 0, 0.317], ["O", "4i", 0.064, 0, 0.2024], ["O", "4i", 0.3104, 0, 0.589], ["O", "4i", 0.3392, 0, 0.9883]], "relaxed_in": "r²SCAN", "starting_structure": "a measured one from the Crystallography Open Database"}, "values": {"host_band_gap_eV": 1.3, "stable_charges": null, "transition_levels": [{"charges": "-1/-3", "above_valence_band_eV": 0.77, "below_conduction_band_eV": 0.53}], "formation_energy_with_fermi_level_at_valence_band_top_eV": {"-1": 3.12, "-2": 4.06, "-3": 4.66}, "formation_energy_with_fermi_level_in_mid_gap_eV": 2.48, "growth_for_these_energies": {"favours_the_defect": "most", "chemical_potentials_from_elements_at_0_K_eV": {"Sb": -1.33}, "in_equilibrium_with": ["solid La₂SbO₂ from our own calculations"]}, "opposite_growth": {"chemical_potentials_from_elements_at_0_K_eV": {"Sb": -2.6}, "in_equilibrium_with": ["solid La₂O₃ from the Materials Project", "solid La₇Sb₄O₄ (structure by analogy)"], "adds_to_formation_energy_eV": 1.27}, "capture_of_a_carrier": {"charge_before": -2, "captures": "electron", "zero_phonon_line_eV": 0.71, "relaxation_energy_eV": 0.87, "mean_phonon_energy_meV": null, "huang_rhys_factor": null, "classical_barrier_to_nonradiative_capture_eV": null, "emission_peak_if_radiative_eV": null, "emission_width_at_300_K_eV": null}}, "ground_state": {"method": "r²SCAN", "program": "our DFT code", "energy_above_hull_meV_per_atom": 0, "magnetic_order": "none"}, "notes_on_the_results": {"notes": ["Aligned by the mean electrostatic potential, HSE06's valence-band top lies 0.09 eV below r²SCAN's, and its conduction-band bottom 0.21 eV above r²SCAN's, whose gap is 0.99 eV with the supercell's settings. These values leave out spin–orbit coupling, which narrows the ground state's gap by 0.03 eV. Unless it is said below, a deep level stays put while those edges move, so its depth changes by that edge's shift.", "The level (−1/−3) takes more than one electron at once (negative U), and there the charge −2 lies 0.17 eV higher. It isn't known whether the defect can turn positive.", "At a charge of −3, it has 6 La at 2.89 to 3.24 Å and 6 O at 2.89 to 3.41 Å. At a charge of −1, it has 1 Sb at 2.77 Å and 5 La at 3.01 to 3.11 Å, and 3 O atoms have moved 1.3 to 1.4 Å away from it.", "From its element at 0 K, whatever else that would form, it costs 1.33 eV less.", "At a charge of −2 the defect can capture an electron from the conduction-band bottom, which frees 0.71 eV. The atoms then rearrange, by 56.4 amu^½ Å in mass-weighted distance, and give 0.87 eV to phonons, which is more than that, so it gives off no light. An atom moves by 1.5 Å or more, so that distance is too long if a like site lies nearer. By the forces that set off that motion, the phonons' mean energy is 8 meV, and so the Huang–Rhys factor is 112. The two states' parabolas cross 0.01 eV up, which is the classical barrier to capture without light. Any error in HSE06's gap passes into these energies. This capture is at the level (−2/−3), 0.59 eV above the valence-band top and 0.71 eV below the conduction-band bottom. That isn't among the levels above, since the state at a charge of −2 misses being stable by 0.17 eV where it comes nearest. In that state, with one unpaired electron and 65% of the atoms' spin on four La, it has 1 Sb at 2.79 Å and 5 La at 3.05 to 3.12 Å, and 3 O atoms have moved 1.2 to 1.5 Å away from it. One pair of parabolas doesn't describe so long a move, so the phonons' energy, the Huang–Rhys factor and the barrier can't be trusted. The electron is taken from its band's edge, though by this method it first traps itself in this crystal, by perhaps 0.42 eV, which would lower the zero-phonon line by as much. In our tests in GaN, this method's emission peaks were 0.15 to 0.9 eV too low.", "At a charge of −1 at least one starting structure didn't settle, or rearranged the whole cell, and is left out. Much of the conduction-band bottom lies on La, whose 4f levels r²SCAN misplaces, so the defect's levels are less sure than usual.", "These further numbers aren't settled. With a calculated band mass of 0.39 free-electron masses, a hydrogen-like model would bind the hole at a charge of 0 by under 0.01 eV.", "A separate search, for the crystal's doping limits, found this defect lower, with a formation energy at the valence-band top of 5.68 eV at a charge of −4. So which charges are stable isn't settled, nor is any level or energy that this undercuts. No charge more positive than −1 was calculated. The defect may rearrange again to take more carriers, so which of those are stable isn't known.", "These numbers aren't settled, and are only for information. The charges that came out stable are 0, −1 and −3. With the Fermi level at the valence-band top, the formation energy came out at 3.12 eV or less at a charge of 0. A bound isn't a run's energy, but that of the next charge with a weakly bound carrier added.", "By this method, the last electron at a charge of −3 is bound hardly more deeply, if at all, than one that traps itself in the perfect crystal, which gains perhaps 0.42 eV with its self-interaction avoided. So it may belong or pass to the host, and that charge may not be stable. Each charge's spin was chosen at a k-point that splits degenerate levels, and in PBEsol unless another came close there, so a higher one may be the true one. Only its likeliest places were calculated, so a lower one may have been missed. Only the nearest neighbours are listed, so longer bonds may be left out.", "The remaining notes are on the crystal's structure and ground state.", "At its size, the gap in r²SCAN is typically 20 to 40% too narrow, by our tests, and can be under half the real one."], "on_the_method": {"known_error": "This sort of defect wasn't checked systematically, but donors' levels deeper than 0.1 eV were 0.4 eV from measured ones on average, and anion vacancies' 0.6 eV; formation energies were 0.5 eV off for Schottky and Frenkel pairs, nearly all in halides, and a like calculation of neutral oxygen vacancies was 0.8 eV off."}}, "run_times": {"this_property": ["Our DFT code, HSE06 single point with band energies (14 atoms, 54 k-points, bands at 4 k-points): 6.5 min on 16 vCPUs (AMD EPYC).", "Our DFT code, r²SCAN single point with band energies (14 atoms, 100 k-points, bands at 4 k-points): 23 s on 4 vCPUs (AMD EPYC).", "Our DFT code, r²SCAN DFPT Γ-point phonons, permittivity and Born charges with their ground state (14 atoms, 80 k-points, 405-point k-mesh for the density and further k-points of its own for the field's response): 3.0 min on 16 vCPUs (AMD EPYC).", "pydefect, finite-size charge corrections, 22 runs: 2 to 5 s each on 4 vCPUs, summing to 62 s.", "Its runs, timed or not, include those on the perfect crystal, and any on an element, but not those behind its hull of competing phases."]}}